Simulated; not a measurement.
{"formula": "TlGdTe2", "space_group": "R-3m", "property": "infrared spectrum", "method": {"name": "r²SCAN+rVV10, from the harmonic vibrations at Γ and the Born charges, with those charges from Berry phases, and with the electronic permittivity in PBEsol", "program": "our DFT code", "known_error": "In our tests of r²SCAN on 200 measured infrared and Raman lines of 41 crystals, half of the frequencies were within 1.6% and nine in ten within 7%, soft ones worst, but no intensity was compared with a measurement; none of those tests was on a magnet."}, "notes": ["By symmetry, the optical modes are A1g + Eg, seen in Raman spectra alone; and 2A2u + 2Eu, seen in infrared spectra alone.", "Only a few kinds of bond are examined in naming a mode's motion, so it may also stretch others.", "The magnetic order has less symmetry than the atoms, and the modes are averaged over its domains, so any splitting that it causes is left out.", "The lines are at their harmonic, transverse frequencies. Stability away from Γ wasn't calculated. Intensities are areas, averaged over directions and for a mole of the formula as it's written. A relative one has the largest as 100, and is null where symmetry forbids the line. Brackets give the direction of the field that is absorbed. Only the main shares of the kinetic energy are given.", "The values leave out spin–orbit coupling.", "The remaining notes are on the crystal's structure and ground state.", "Without spin–orbit coupling, a narrow gap in r²SCAN+rVV10 of a compound of Sb, Te, Hg or Tl can be too wide as well as too narrow.", "With spin–orbit coupling a gap in r²SCAN+rVV10 is usually too narrow, so it needn't be nearer the real one than the gap without.", "r²SCAN+rVV10 can choose the wrong magnetic order, or give one to a crystal that really has none."], "caution": "Some of these results are doubtful; see the notes after them.", "values": {"infrared_active_lines": 4, "strongest_line_cm-1": 107, "its_intensity_km_per_mol": 509, "total_intensity_km_per_mol": 750, "highest_polar_longitudinal_frequency_cm-1": 156, "lines": [{"frequency_cm-1": 44, "symmetry": "Eu (⊥ c)", "relative_intensity": 4, "raman_active": false, "kinetic_energy": "Tl 66%, Gd 18%, Te 16%"}, {"frequency_cm-1": 62, "symmetry": "A2u (∥ c)", "relative_intensity": 22, "raman_active": false, "kinetic_energy": "Tl 65%, Te 31%"}, {"frequency_cm-1": 95, "symmetry": "Eg", "relative_intensity": null, "raman_active": true, "kinetic_energy": "Te 100%"}, {"frequency_cm-1": 107, "symmetry": "Eu (⊥ c)", "relative_intensity": 100, "raman_active": false, "kinetic_energy": "Gd 57%, Te 43%", "motion": "stretches Gd–Te"}, {"frequency_cm-1": 117, "symmetry": "A1g", "relative_intensity": null, "raman_active": true, "kinetic_energy": "Te 100%"}, {"frequency_cm-1": 142, "symmetry": "A2u (∥ c)", "relative_intensity": 21, "raman_active": false, "kinetic_energy": "Gd 70%, Te 28%", "motion": "stretches Gd–Te"}]}, "structure": {"cell": {"a": 4.447, "c": 24.242}, "sites": [["Tl", "3a", 0, 0, 0], ["Gd", "3b", 0, 0, 0.5], ["Te", "6c", 0, 0, 0.2392]], "relaxed_in": "r²SCAN+rVV10", "starting_structure": "a calculated one from the Materials Project"}, "ground_state": {"method": "r²SCAN+rVV10", "program": "our DFT code", "energy_above_hull_meV_per_atom": 0, "magnetic_order": "antiferromagnetic"}, "repeats": [{"of": "the infrared spectrum", "report": ["Where the record gives no value, any figure that this repeat has for it isn't a value either.", "The force constants were calculated again, by displacements in VASP with r²SCAN+rVV10, on the first calculation's structure, with no atom relaxed again. The highest mode lies at 142 cm⁻¹. The line at 107 cm⁻¹ moves to 108. The strengths weren't repeated, so the choice of the strongest line is the first calculation's. In r²SCAN+rVV10 the least direct gap is only 0.85 eV, and under 1 eV VASP's response needs more k-points than we give it time for.", "A value that rests on strengths which weren't repeated (here the strength of the strongest infrared line; the strength per volume of all the infrared lines; the share of the strongest infrared line in the strength of all) isn't checked by this."], "run_times": {"this_calculation": ["Our DFT code, r²SCAN+rVV10 finite-difference Γ-point phonons with their ground state (8 atoms, 360 k-points, spin-polarised): 6.0 min on 16 vCPUs (AMD EPYC)."]}}], "notes_on_the_results": {"notes": ["HSE06 gave no electronic permittivity. The response to a field didn't converge with the k-points of our usual mesh, and no finer one was run. So PBEsol stood in for HSE06. In our tests PBEsol+U's value was 8 to 34% above HSE06's in seven magnets, and 81% in one with a narrow gap, so it doesn't compare well with another crystal's in HSE06.", "The Born charges, as means over directions and each element's atoms, are 2.25 for Tl, 3.70 for Gd and −2.97 for Te. A line's dipole needn't follow from the mean Born charges, since their principal values run from 1.76 to 3.22 for Tl and from 2.58 to 4.26 for Gd."]}, "run_times": {"this_property": ["Our DFT code, r²SCAN+rVV10 finite-difference Γ-point phonons with their ground state (8 atoms, 80 k-points, spin-polarised): 2.1 min on 16 vCPUs (AMD EPYC).", "Our DFT code, r²SCAN+rVV10 single point with Berry-phase polarisation, 9 runs (8 atoms, 405 k-points, spin-polarised): 19 to 66 s each on 16 vCPUs, summing to 7.0 min.", "Our DFT code, HSE06 single point (8 atoms, 36 k-points, spin-polarised): 35 s on 16 vCPUs (Intel Xeon).", "Our DFT code, HSE06 DFPT permittivity and Born charges with their ground state (8 atoms, 36 k-points, 48-point k-mesh for the field's response in a reduced basis, 12-point k-mesh for the exact exchange in that response, spin-polarised): 82 min on 32 vCPUs (Intel Xeon).", "Our DFT code, PBEsol single point, 2 runs (8 atoms, spin-polarised): 10 s (36 k-points) and 15 s (162 k-points) on 4 vCPUs (AMD EPYC).", "Our DFT code, PBEsol single point with band energies (8 atoms, 162 k-points, bands at 142 k-points, spin-polarised): 15 s on 16 vCPUs (AMD EPYC).", "Our DFT code, PBEsol single point with band energies (8 atoms, 162 k-points, bands at 21 k-points, spin-polarised): 17 s on 4 vCPUs (AMD EPYC).", "Our DFT code, PBEsol DFPT permittivity and Born charges with their ground state (8 atoms, 162 k-points, 576-point k-mesh for the field's response in a reduced basis, spin-polarised): 8.2 min on 16 vCPUs (Intel Xeon).", "Together these used 49 vCPU-hours."]}}